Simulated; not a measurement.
{"material": "WB₂ on InAlP₂(001)", "family": "metallic compounds on III–V and II–VI semiconductors", "design": {"semiconductor": "InAlP2", "face": "(001)", "contact": "WB2"}, "name": "WB₂ on InAlP₂(001)", "semiconductor": "InAlP2", "semiconductor_face": "(001)", "contact": "WB2", "contact_structure": "relaxed from COD 1510852", "contact_space_group": "P6_3/mmc", "spin": "none, so any magnetic order is left out", "terminating_element": null, "segregated_element": null, "method": "Periodic cells of alternating semiconductor and contact, each with two interfaces and its own orientation of the contact, which takes the strain. The learned potential PET-MAD chose each cell's endings and arrangement. Our DFT code then relaxed all but the semiconductor's middle in r²SCAN (PAW, 480 eV). A barrier joins r²SCAN's Fermi level to the bulk's HSE06 band edges through the electrostatic potential in that middle, with spin–orbit coupling in the valence edge. It and the interface energy are means of the cell's two interfaces. The interface energy is against the bulk semiconductor and the strained contact, whose strain energy is the learned potential's, at the chemical potentials given, which are in the middle of any range that is left free, and against the pure element for any added atoms. That with no reservoir has each cell at the potentials that favour it least, of those that the two crystals allow with the difference between the two mixed elements held as given. A relaxation has settled once its forces are under 0.12 eV/Å and the next step promises under 0.03 eV, or once they are under 0.35 eV/Å and two steps have gained under 0.03 eV.", "check_against_measurements": {"summary": "This method failed its comparison with measurements on such contacts. Against 47 published barriers of cleanly laid contacts on III–V crystals, nearly all pure metals and two on an antimony-covered face, it was 0.30 eV off (root mean square), and 0.19 eV too low on average. The difference between two contacts on one crystal was 0.22 eV off, which is worse than the 0.17 eV of predicting none, though the difference between two semiconductors under one metal did beat that. These compounds, the ordered alloys and interface energies are unchecked. So these values are this method's, and aren't known to be a real contact's.", "properties": {}}, "notes": ["every interface is clean and at 0 K; the search lets the outer 3 to 4 Å of each crystal mix, which for a reactive metal can take up most or all of the contact, as that may be only 11 Å thick", "the search is short and can miss the lowest arrangement, and the barriers have no image lowering or band bending", "the k-mesh is shifted to leave out the zone's centre, so states at a band's very edge aren't sampled; a negative barrier means that the Fermi level lies in the band, and its size is rough", "VASP supplied the band edges' small steps from the k-mesh to the true extrema, and the spin–orbit shift", "the two mixed elements' chemical potentials differ as the energies of formation of InP and AlP do, or as nearly as the contact allows", "InAlP₂ is an ordered crystal, which stands for the alloy with equal parts"], "caution": "Some of these results are doubtful; see the notes after them.", "electron_barrier_eV": 1.01, "hole_barrier_eV": 1.23, "hse06_band_gap_eV": 2.23, "interface_energy_J_per_m2": 1.76, "interface_energy_with_no_reservoir_J_per_m2": 2.23, "values_are": "means over the cells", "cells_without_a_result": 0, "barrier_standard_error_eV": 0.17, "barrier_standard_error_is": "from these cells' scatter", "chemical_potentials_against_the_elements_eV": {"In": -0.36, "Al": -1.1, "P": -0.36, "W": -0.5, "B": -0.25}, "cells": [{"contact_face": "(0001)", "contact_strains_percent": [-0.3, -4.0], "area_angstrom2": 112.7, "formula": "Al28B210In28P49W90", "electron_barrier_eV": 0.84, "hole_barrier_eV": 1.39, "interface_energy_J_per_m2": 1.74, "rough_electron_barriers_at_the_semiconductors_upper_and_lower_faces_from_the_field_in_its_middle_eV": [0.69, 0.99], "k_mesh": [4, 2, 1], "largest_force_eV_per_angstrom": 0.068, "relaxation_settled": true, "thickest_mixed_layer_angstrom": 0.0, "contact_atoms": 300, "contact_atoms_over_3.6_angstrom_from_the_semiconductors": 236, "structure_from_the_learned_potential": {"lattice_angstrom": [[4.012, 8.024, 0.0], [-12.035, 4.012, 0.0], [5.916, -2.19, 45.284]], "species": ["B", "B", "B", "B", "B", "B", "B", "B", "B", "B", "B", "B", "B", "B", "B", "W", "W", "W", "W", "W", "W", "W", "W", "W", "W", "W", "W", "W", "W", "W", "B", "B", "B", "B", "B", "B", "B", "B", "B", "B", "B", "B", "B", "B", "B", "B", "B", "B", "B", "B", "B", "B", "B", "B", "B", "B", "B", "B", "B", "B", "In", "In", "In", "In", "In", "In", "In", "P", "P", "P", "P", "P", "P", "P", "Al", "Al", "Al", "Al", "Al", "Al", "Al", "P", "P", "P", "P", "P", "P", "P", "In", "In", "In", "In", "In", "In", "In", "P", "P", "P", "P", "P", "P", "P", "Al", "Al", "Al", "Al", "Al", "Al", "Al", "P", "P", "P", "P", "P", "P", "P", "In", "In", "In", "In", "In", "In", "In", "P", "P", "P", "P", "P", "P", "P", "Al", "Al", "Al", "Al", "Al", "Al", "Al", "P", "P", "P", "P", "P", "P", "P", "In", "In", "In", "In", "In", "In", "In", "P", "P", "P", "P", "P", "P", "P", "Al", "Al", "Al", "Al", "Al", "Al", "Al", "B", "B", "B", "B", "B", "B", "B", "B", "B", "B", "B", "B", "B", "B", "B", "B", "B", "B", "B", "B", "B", "B", "B", "B", "B", "B", "B", "B", "B", "B", "W", "W", "W", "W", "W", "W", "W", "W", "W", "W", "W", "W", "W", "W", "W", "B", "B", "B", "B", "B", "B", "B", "B", "B", "B", "B", "B", "B", "B", "B", "B", "B", "B", "B", "B", "B", "B", "B", "B", "B", "B", "B", "B", "B", "B", "W", "W", "W", "W", "W", "W", "W", "W", "W", "W", "W", "W", "W", "W", "W", "B", "B", "B", "B", "B", "B", "B", "B", "B", "B", "B", "B", "B", "B", "B", "B", "B", "B", "B", "B", "B", "B", "B", "B", "B", "B", "B", "B", "B", "B", "W", "W", "W", "W", "W", "W", "W", "W", "W", "W", "W", "W", "W", "W", "W", "B", "B", "B", "B", "B", "B", "B", "B", "B", "B", "B", "B", "B", "B", "B", "B", "B", "B", "B", "B", "B", "B", "B", "B", "B", "B", "B", "B", "B", "B", "W", "W", "W", "W", "W", "W", "W", "W", "W", "W", "W", "W", "W", "W", "W", "B", "B", "B", "B", "B", "B", "B", "B", "B", "B", "B", "B", "B", "B", "B", "B", "B", "B", "B", "B", "B", "B", "B", "B", "B", "B", "B", "B", "B", "B", "W", "W", "W", "W", "W", "W", "W", "W", "W", "W", "W", "W", "W", "W", "W", "B", "B", "B", "B", "B", "B", "B", "B", "B", "B", "B", "B", "B", "B", "B"], "cartesian_positions_angstrom": [[-7.7, 9.26, -15.246], [-4.488, 4.448, -15.243], [-7.436, 4.181, -15.241], [-0.209, 7.391, -15.239], [2.735, 7.66, -15.238], [0.058, 2.307, -15.236], [-10.374, 3.916, -15.238], [-1.546, 4.72, -15.237], [-3.154, 7.121, -15.236], [-4.75, 9.53, -15.238], [1.394, 4.984, -15.236], [-6.096, 6.854, -15.234], [-9.034, 6.588, -15.232], [-2.891, 2.043, -15.232], [-1.815, 9.8, -15.233], [-6.298, 10.236, -13.669], [-6.028, 5.156, -13.661], [-4.698, 7.834, -13.659], [2.798, 5.963, -13.66], [1.206, 8.368, -13.656], [-7.629, 7.572, -13.657], [0.129, 0.607, -13.656], [-0.144, 5.696, -13.656], [-1.753, 8.101, -13.653], [-4.433, 2.757, -13.654], [-3.076, 5.428, -13.656], [-1.487, 3.02, -13.655], [-7.36, 2.489, -13.656], [-8.982, 4.891, -13.652], [1.466, 3.285, -13.649], [-0.312, 9.072, -12.021], [0.014, 2.313, -12.029], [-0.246, 7.396, -12.027], [-4.776, 9.52, -12.023], [-2.923, 2.025, -12.018], [-7.475, 4.184, -12.014], [-4.587, 6.143, -12.011], [-7.539, 5.873, -12.008], [-7.73, 9.263, -12.01], [-4.511, 4.452, -12.008], [-3.257, 8.808, -12.0], [-0.041, 3.994, -11.997], [-3.191, 7.12, -11.999], [1.279, 6.695, -11.998], [-7.808, 10.951, -11.997], [-1.845, 9.783, -11.988], [1.361, 4.969, -11.988], [-9.064, 6.596, -11.99], [-1.651, 6.423, -11.986], [-6.126, 6.852, -11.981], [-1.374, 1.324, -11.976], [-8.867, 3.204, -11.984], [-10.491, 5.601, -11.972], [-1.564, 4.699, -11.975], [-9.132, 8.294, -11.969], [2.703, 7.645, -11.974], [-2.998, 3.737, -11.965], [-6.199, 8.56, -11.955], [-10.41, 3.888, -11.943], [-5.936, 3.492, -11.898], [-6.025, 10.127, -10.014], [-6.005, 5.556, -9.944], [2.004, 5.994, -9.877], [-2.038, 2.491, -9.851], [-1.992, 5.778, -9.776], [-9.976, 6.003, -9.756], [-6.027, 2.35, -9.724], [-7.995, 10.039, -8.375], [-4.04, 5.983, -8.312], [-0.022, 2.067, -8.31], [-4.077, 10.05, -8.311], [0.033, 6.014, -8.268], [-7.953, 5.98, -8.271], [-3.994, 2.028, -8.261], [-4.002, 8.022, -7.036], [-0.032, 0.016, -7.034], [-7.983, 8.032, -7.021], [-0.005, 8.03, -6.995], [0.04, 4.031, -6.951], [-8.054, 3.993, -6.953], [-4.005, 4.016, -6.946], [-10.074, 4.014, -5.708], [2.058, 4.012, -5.705], [-6.03, 4.009, -5.686], [-5.994, 8.026, -5.718], [2.002, 8.023, -5.712], [-1.983, 4.014, -5.686], [-2.012, 8.023, -5.716], [-6.018, 10.03, -4.14], [-10.03, 6.018, -4.14], [-2.006, 10.03, -4.14], [-6.018, 6.018, -4.14], [2.006, 6.018, -4.14], [-2.006, 2.006, -4.14], [-2.006, 6.018, -4.14], [-4.012, 10.03, -2.588], [-8.024, 6.018, -2.588], [-4.012, 2.006, -2.588], [-4.012, 6.018, -2.588], [-8.024, 10.03, -2.588], [0.0, 2.006, -2.588], [0.0, 6.018, -2.588], [-8.024, 4.012, -1.294], [-8.024, 8.024, -1.294], [-4.012, 4.012, -1.294], [-4.012, 8.024, -1.294], [0.0, 0.0, -1.294], [0.0, 4.012, -1.294], [0.0, 8.024, -1.294], [-10.03, 4.012, 0.0], [2.006, 4.012, 0.0], [-6.018, 4.012, 0.0], [-6.018, 8.024, 0.0], [2.006, 8.024, 0.0], [-2.006, 4.012, 0.0], [-2.006, 8.024, 0.0], [-6.018, 10.03, 1.552], [-10.03, 6.018, 1.552], [-2.006, 10.03, 1.552], [-6.018, 6.018, 1.552], [2.006, 6.018, 1.552], [-2.006, 2.006, 1.552], [-2.006, 6.018, 1.552], [-4.012, 10.03, 3.104], [-8.024, 6.018, 3.104], [-4.012, 2.006, 3.104], [-4.012, 6.018, 3.104], [-8.024, 10.03, 3.104], [0.0, 2.006, 3.104], [0.0, 6.018, 3.104], [-8.024, 4.012, 4.398], [-8.024, 8.024, 4.398], [-4.012, 4.012, 4.398], [-4.012, 8.024, 4.398], [0.0, 0.0, 4.398], [0.0, 4.012, 4.398], [0.0, 8.024, 4.398], [-10.037, 3.991, 5.69], [1.999, 3.996, 5.696], [-6.017, 4.009, 5.678], [-6.018, 7.967, 5.709], [2.004, 8.014, 5.696], [-1.996, 4.019, 5.702], [-2.003, 8.069, 5.71], [-6.048, 9.988, 7.22], [-1.974, 6.057, 7.228], [1.991, 6.004, 7.245], [-10.085, 5.999, 7.247], [-1.97, 1.998, 7.249], [-6.011, 5.953, 7.291], [-6.041, 2.064, 7.287], [-3.988, 2.176, 8.79], [-8.069, 5.842, 8.798], [-8.046, 9.928, 8.804], [-4.079, 10.087, 8.815], [-3.951, 6.004, 8.824], [-0.007, 1.894, 8.848], [0.008, 6.06, 8.855], [0.039, 8.201, 10.006], [-8.053, 7.843, 10.01], [-4.051, 8.056, 10.026], [-0.066, 3.978, 10.128], [-3.496, 4.115, 10.298], [-8.578, 3.956, 10.326], [-7.96, 11.805, 10.346], [-1.627, 3.697, 11.837], [-10.466, 4.592, 11.912], [-6.389, 10.912, 11.926], [-6.213, 7.519, 11.948], [1.336, 3.962, 11.941], [2.619, 8.324, 11.972], [1.075, 9.021, 11.979], [-9.15, 7.272, 11.978], [-1.87, 8.773, 11.988], [-1.68, 5.399, 11.998], [2.696, 6.632, 11.99], [-9.061, 5.566, 11.996], [-4.813, 8.506, 12.0], [1.268, 5.656, 12.018], [-3.267, 7.788, 12.015], [-3.022, 2.699, 12.018], [-4.862, 10.212, 12.025], [-6.138, 5.825, 12.025], [-3.214, 6.083, 12.034], [0.018, 1.283, 12.025], [-7.737, 8.249, 12.027], [-4.614, 5.102, 12.036], [-0.34, 8.051, 12.035], [-7.807, 9.954, 12.037], [-7.462, 3.151, 12.041], [-0.077, 2.981, 12.033], [-5.947, 2.433, 12.045], [-4.559, 3.413, 12.047], [-0.262, 6.355, 12.054], [-7.533, 4.841, 12.048], [-10.594, 6.279, 13.669], [-1.499, 2.001, 13.676], [-4.71, 6.812, 13.68], [1.183, 7.343, 13.679], [-6.314, 9.222, 13.68], [-7.658, 6.548, 13.679], [-9.26, 8.953, 13.678], [-1.771, 7.073, 13.688], [-4.433, 1.724, 13.687], [-3.383, 9.483, 13.69], [-0.168, 4.668, 13.688], [-6.048, 4.13, 13.695], [-9.005, 3.871, 13.695], [-3.094, 4.396, 13.695], [-7.911, 11.63, 13.698], [-6.254, 7.521, 15.247], [2.578, 8.323, 15.249], [-9.197, 7.25, 15.248], [-0.367, 8.046, 15.254], [-0.099, 2.966, 15.251], [-3.31, 7.782, 15.257], [-7.858, 9.921, 15.258], [1.234, 5.638, 15.258], [-4.642, 5.106, 15.264], [-3.037, 2.697, 15.262], [-4.917, 10.189, 15.265], [-7.592, 4.841, 15.264], [-5.983, 2.43, 15.267], [-10.534, 4.583, 15.265], [-1.701, 5.379, 15.271], [-7.66, 6.541, 15.904], [-6.322, 9.212, 15.906], [-9.264, 8.945, 15.903], [-0.168, 4.665, 15.91], [-8.997, 3.866, 15.912], [-7.926, 11.623, 15.91], [1.169, 7.34, 15.903], [-1.774, 7.073, 15.91], [-4.717, 6.806, 15.905], [-10.6, 6.274, 15.901], [-1.504, 1.991, 15.903], [-4.447, 1.721, 15.91], [-3.379, 9.479, 15.912], [-3.108, 4.397, 15.914], [-6.053, 4.13, 15.913], [-9.193, 7.251, 17.477], [-7.856, 9.924, 17.48], [1.239, 5.645, 17.481], [-1.702, 5.379, 17.486], [-10.53, 4.579, 17.485], [2.575, 8.321, 17.481], [-0.365, 8.052, 17.48], [-3.309, 7.785, 17.482], [-6.251, 7.518, 17.479], [-0.098, 2.97, 17.48], [-3.039, 2.701, 17.483], [-5.982, 2.435, 17.485], [-4.914, 10.191, 17.484], [-4.645, 5.111, 17.484], [-7.587, 4.844, 17.483], [-7.686, 6.536, 19.115], [-6.348, 9.21, 19.116], [-9.29, 8.942, 19.115], [-0.196, 4.663, 19.117], [-9.023, 3.861, 19.117], [-7.953, 11.617, 19.116], [1.141, 7.338, 19.116], [-1.801, 7.07, 19.118], [-4.744, 6.803, 19.116], [-10.627, 6.269, 19.116], [-1.534, 1.988, 19.116], [-4.475, 1.721, 19.118], [-3.406, 9.477, 19.118], [-3.138, 4.396, 19.118], [-6.08, 4.129, 19.118], [-7.764, 8.231, 19.114], [-6.427, 10.905, 19.116], [2.667, 6.626, 19.115], [-0.275, 6.358, 19.116], [-9.102, 5.557, 19.115], [-0.008, 1.277, 19.116], [-2.95, 1.009, 19.116], [-1.88, 8.765, 19.116], [-4.823, 8.498, 19.116], [1.33, 3.952, 19.114], [-1.612, 3.684, 19.116], [-4.554, 3.416, 19.116], [-7.497, 3.149, 19.116], [-3.218, 6.091, 19.117], [-6.16, 5.824, 19.116], [-9.195, 7.251, 20.753], [-7.858, 9.926, 20.754], [1.236, 5.646, 20.754], [-1.706, 5.379, 20.755], [-10.532, 4.577, 20.754], [2.573, 8.321, 20.754], [-0.369, 8.053, 20.754], [-3.311, 7.786, 20.754], [-6.253, 7.519, 20.754], [-0.101, 2.972, 20.754], [-3.043, 2.704, 20.755], [-5.985, 2.437, 20.755], [-4.916, 10.193, 20.755], [-4.648, 5.112, 20.755], [-7.59, 4.844, 20.754], [-7.662, 6.54, 22.328], [-6.325, 9.214, 22.328], [-9.267, 8.947, 22.328], [-0.174, 4.668, 22.328], [-9.0, 3.865, 22.328], [-7.93, 11.621, 22.328], [1.164, 7.342, 22.328], [-1.779, 7.075, 22.328], [-4.721, 6.807, 22.328], [-10.604, 6.272, 22.328], [-1.511, 1.993, 22.328], [-4.453, 1.726, 22.328], [-3.383, 9.482, 22.328], [-3.116, 4.4, 22.328], [-6.058, 4.133, 22.328], [-9.197, 7.248, 22.977], [-7.86, 9.923, 22.978], [1.234, 5.643, 22.978], [-1.708, 5.376, 22.978], [-10.534, 4.574, 22.978], [2.571, 8.318, 22.978], [-0.371, 8.05, 22.978], [-3.313, 7.783, 22.978], [-6.255, 7.516, 22.978], [-0.104, 2.969, 22.978], [-3.046, 2.701, 22.978], [-5.988, 2.434, 22.978], [-4.918, 10.19, 22.978], [-4.65, 5.108, 22.978], [-7.592, 4.841, 22.978], [-7.664, 6.54, 24.552], [-6.327, 9.215, 24.552], [-9.269, 8.947, 24.552], [-0.175, 4.668, 24.552], [-9.001, 3.866, 24.552], [-7.931, 11.622, 24.552], [1.162, 7.342, 24.552], [-1.78, 7.075, 24.552], [-4.722, 6.808, 24.552], [-10.606, 6.273, 24.552], [-1.513, 1.993, 24.552], [-4.455, 1.726, 24.552], [-3.385, 9.482, 24.552], [-3.118, 4.4, 24.552], [-6.06, 4.133, 24.552], [-7.754, 8.235, 26.192], [-6.417, 10.909, 26.192], [2.677, 6.63, 26.191], [-0.265, 6.362, 26.191], [-9.091, 5.56, 26.192], [0.002, 1.281, 26.192], [-2.94, 1.013, 26.191], [-1.87, 8.77, 26.192], [-4.812, 8.502, 26.192], [1.339, 3.955, 26.192], [-1.603, 3.688, 26.192], [-4.545, 3.421, 26.192], [-7.487, 3.154, 26.192], [-3.208, 6.095, 26.192], [-6.15, 5.828, 26.192], [-9.17, 7.256, 26.19], [-7.833, 9.931, 26.191], [1.261, 5.651, 26.19], [-1.682, 5.384, 26.19], [-10.507, 4.582, 26.19], [2.598, 8.326, 26.19], [-0.344, 8.058, 26.19], [-3.287, 7.791, 26.19], [-6.228, 7.524, 26.191], [-0.077, 2.977, 26.19], [-3.019, 2.71, 26.19], [-5.961, 2.443, 26.191], [-4.891, 10.198, 26.191], [-4.624, 5.117, 26.191], [-7.566, 4.849, 26.191], [-7.666, 6.54, 27.826], [-6.329, 9.215, 27.828], [-9.271, 8.947, 27.826], [-0.178, 4.668, 27.824], [-9.004, 3.866, 27.827], [-7.934, 11.622, 27.826], [1.162, 7.342, 27.824], [-1.783, 7.074, 27.823], [-4.725, 6.807, 27.826], [-10.608, 6.272, 27.825], [-1.516, 1.993, 27.825], [-4.457, 1.727, 27.824], [-3.387, 9.483, 27.825], [-3.12, 4.4, 27.827], [-6.061, 4.133, 27.828], [-9.201, 7.247, 29.398], [-7.865, 9.922, 29.401], [1.23, 5.641, 29.4], [-1.714, 5.373, 29.399], [-10.54, 4.573, 29.4], [2.568, 8.318, 29.398], [-0.374, 8.049, 29.396], [-3.319, 7.782, 29.397], [-6.259, 7.515, 29.4], [-0.11, 2.966, 29.397], [-3.051, 2.702, 29.401], [-5.992, 2.434, 29.4], [-4.923, 10.19, 29.4], [-4.654, 5.107, 29.403], [-7.598, 4.84, 29.401]]}, "structure_relaxed_in_r2scan": {"lattice_angstrom": [[4.012, 8.024, 0.0], [-12.035, 4.012, 0.0], [5.944, -2.187, 45.291]], "species": ["B", "B", "B", "B", "B", "B", "B", "B", "B", "B", "B", "B", "B", "B", "B", "W", "W", "W", "W", "W", "W", "W", "W", "W", "W", "W", "W", "W", "W", "W", "B", "B", "B", "B", "B", "B", "B", "B", "B", "B", "B", "B", "B", "B", "B", "B", "B", "B", "B", "B", "B", "B", "B", "B", "B", "B", "B", "B", "B", "B", "In", "In", "In", "In", "In", "In", "In", "P", "P", "P", "P", "P", "P", "P", "Al", "Al", "Al", "Al", "Al", "Al", "Al", "P", "P", "P", "P", "P", "P", "P", "In", "In", "In", "In", "In", "In", "In", "P", "P", "P", "P", "P", "P", "P", "Al", "Al", "Al", "Al", "Al", "Al", "Al", "P", "P", "P", "P", "P", "P", "P", "In", "In", "In", "In", "In", "In", "In", "P", "P", "P", "P", "P", "P", "P", "Al", "Al", "Al", "Al", "Al", "Al", "Al", "P", "P", "P", "P", "P", "P", "P", "In", "In", "In", "In", "In", "In", "In", "P", "P", "P", "P", "P", "P", "P", "Al", "Al", "Al", "Al", "Al", "Al", "Al", "B", "B", "B", "B", "B", "B", "B", "B", "B", "B", "B", "B", "B", "B", "B", "B", "B", "B", "B", "B", "B", "B", "B", "B", "B", "B", "B", "B", "B", "B", "W", "W", "W", "W", "W", "W", "W", "W", "W", "W", "W", "W", "W", "W", "W", "B", "B", "B", "B", "B", "B", "B", "B", "B", "B", "B", "B", "B", "B", "B", "B", "B", "B", "B", "B", "B", "B", "B", "B", "B", "B", "B", "B", "B", "B", "W", "W", "W", "W", "W", "W", "W", "W", "W", "W", "W", "W", "W", "W", "W", "B", "B", "B", "B", "B", "B", "B", "B", "B", "B", "B", "B", "B", "B", "B", "B", "B", "B", "B", "B", "B", "B", "B", "B", "B", "B", "B", "B", "B", "B", "W", "W", "W", "W", "W", "W", "W", "W", "W", "W", "W", "W", "W", "W", "W", "B", "B", "B", "B", "B", "B", "B", "B", "B", "B", "B", "B", "B", "B", "B", "B", "B", "B", "B", "B", "B", "B", "B", "B", "B", "B", "B", "B", "B", "B", "W", "W", "W", "W", "W", "W", "W", "W", "W", "W", "W", "W", "W", "W", "W", "B", "B", "B", "B", "B", "B", "B", "B", "B", "B", "B", "B", "B", "B", "B", "B", "B", "B", "B", "B", "B", "B", "B", "B", "B", "B", "B", "B", "B", "B", "W", "W", "W", "W", "W", "W", "W", "W", "W", "W", "W", "W", "W", "W", "W", "B", "B", "B", "B", "B", "B", "B", "B", "B", "B", "B", "B", "B", "B", "B"], "cartesian_positions_angstrom": [[-7.726, 9.256, -15.245], [-4.517, 4.445, -15.251], [-7.465, 4.173, -15.247], [-0.236, 7.388, -15.239], [2.706, 7.653, -15.237], [0.029, 2.302, -15.238], [-10.405, 3.91, -15.241], [-1.573, 4.716, -15.244], [-3.183, 7.121, -15.244], [-4.785, 9.525, -15.246], [1.37, 4.981, -15.24], [-6.124, 6.849, -15.237], [-9.06, 6.582, -15.239], [-2.912, 2.038, -15.24], [-1.846, 9.794, -15.237], [-6.312, 10.234, -13.669], [-6.049, 5.149, -13.664], [-4.724, 7.824, -13.652], [2.772, 5.957, -13.66], [1.19, 8.366, -13.646], [-7.653, 7.563, -13.649], [0.098, 0.598, -13.649], [-0.161, 5.703, -13.654], [-1.776, 8.091, -13.643], [-4.452, 2.744, -13.663], [-3.098, 5.441, -13.678], [-1.512, 3.011, -13.659], [-7.394, 2.478, -13.663], [-9.006, 4.882, -13.66], [1.457, 3.284, -13.648], [-0.34, 9.073, -12.044], [-0.008, 2.307, -12.051], [-0.269, 7.393, -12.044], [-4.808, 9.509, -12.056], [-2.943, 2.031, -12.035], [-7.497, 4.176, -12.087], [-4.614, 6.133, -12.041], [-7.56, 5.857, -12.047], [-7.754, 9.255, -12.054], [-4.535, 4.447, -12.096], [-3.286, 8.799, -12.039], [-0.071, 3.989, -12.076], [-3.214, 7.115, -12.037], [1.252, 6.687, -12.04], [-7.831, 10.94, -12.046], [-1.873, 9.778, -12.008], [1.339, 4.966, -12.006], [-9.085, 6.58, -12.028], [-1.682, 6.417, -11.983], [-6.15, 6.83, -11.99], [-1.408, 1.327, -11.985], [-8.901, 3.19, -12.028], [-10.52, 5.596, -12.034], [-1.597, 4.714, -12.066], [-9.166, 8.278, -11.998], [2.68, 7.646, -11.993], [-3.028, 3.731, -12.088], [-6.231, 8.538, -11.993], [-10.429, 3.888, -11.978], [-5.964, 3.47, -12.035], [-5.976, 10.069, -9.96], [-5.968, 5.539, -9.817], [2.001, 6.06, -9.878], [-2.0, 2.532, -9.756], [-1.953, 5.488, -9.73], [-9.986, 6.02, -9.781], [-5.98, 2.49, -9.729], [-7.995, 10.028, -8.364], [-3.968, 6.029, -8.278], [0.03, 1.985, -8.263], [-4.018, 10.069, -8.298], [0.048, 5.998, -8.263], [-7.986, 6.018, -8.257], [-3.995, 2.012, -8.245], [-3.977, 8.041, -7.022], [0.004, -0.02, -6.997], [-7.992, 8.036, -7.002], [-0.01, 8.021, -6.995], [0.063, 3.997, -6.961], [-8.043, 4.017, -6.956], [-3.993, 4.029, -6.961], [-10.048, 4.005, -5.677], [2.058, 4.015, -5.676], [-6.02, 4.016, -5.681], [-5.988, 8.031, -5.71], [2.008, 8.019, -5.703], [-1.968, 4.011, -5.685], [-2.001, 8.026, -5.688], [-6.018, 10.03, -4.14], [-10.03, 6.018, -4.14], [-2.006, 10.03, -4.14], [-6.018, 6.018, -4.14], [2.006, 6.018, -4.14], [-2.006, 2.006, -4.14], [-2.006, 6.018, -4.14], [-4.012, 10.03, -2.588], [-8.024, 6.018, -2.588], [-4.012, 2.006, -2.588], [-4.012, 6.018, -2.588], [-8.024, 10.03, -2.588], [0.0, 2.006, -2.588], [0.0, 6.018, -2.588], [-8.024, 4.012, -1.294], [-8.024, 8.024, -1.294], [-4.012, 4.012, -1.294], [-4.012, 8.024, -1.294], [0.0, 0.0, -1.294], [0.0, 4.012, -1.294], [0.0, 8.024, -1.294], [-10.03, 4.012, 0.0], [2.006, 4.012, 0.0], [-6.018, 4.012, 0.0], [-6.018, 8.024, 0.0], [2.006, 8.024, 0.0], [-2.006, 4.012, 0.0], [-2.006, 8.024, 0.0], [-6.018, 10.03, 1.552], [-10.03, 6.018, 1.552], [-2.006, 10.03, 1.552], [-6.018, 6.018, 1.552], [2.006, 6.018, 1.552], [-2.006, 2.006, 1.552], [-2.006, 6.018, 1.552], [-4.012, 10.03, 3.104], [-8.024, 6.018, 3.104], [-4.012, 2.006, 3.104], [-4.012, 6.018, 3.104], [-8.024, 10.03, 3.104], [0.0, 2.006, 3.104], [0.0, 6.018, 3.104], [-8.024, 4.012, 4.398], [-8.024, 8.024, 4.398], [-4.012, 4.012, 4.398], [-4.012, 8.024, 4.398], [0.0, 0.0, 4.398], [0.0, 4.012, 4.398], [0.0, 8.024, 4.398], [-10.035, 4.0, 5.696], [2.002, 4.002, 5.699], [-6.016, 4.008, 5.678], [-6.018, 7.984, 5.699], [2.006, 8.019, 5.699], [-1.998, 4.014, 5.709], [-2.002, 8.061, 5.698], [-6.043, 9.997, 7.218], [-1.973, 6.055, 7.222], [2.009, 6.009, 7.243], [-10.079, 6.008, 7.25], [-1.958, 1.994, 7.259], [-5.995, 5.969, 7.258], [-6.026, 2.046, 7.263], [-3.994, 2.138, 8.791], [-8.035, 5.885, 8.777], [-8.029, 9.948, 8.834], [-4.053, 10.066, 8.804], [-3.964, 6.011, 8.816], [0.007, 1.914, 8.877], [0.012, 6.06, 8.852], [0.029, 8.171, 10.043], [-8.019, 7.863, 10.044], [-4.06, 8.045, 10.05], [-0.064, 3.994, 10.156], [-3.578, 4.077, 10.256], [-8.406, 3.982, 10.247], [-7.982, 11.845, 10.364], [-1.631, 3.702, 11.868], [-10.484, 4.59, 11.955], [-6.408, 10.919, 11.998], [-6.219, 7.532, 11.944], [1.34, 3.969, 11.965], [2.602, 8.329, 12.002], [1.068, 9.032, 12.01], [-9.158, 7.275, 11.991], [-1.871, 8.778, 11.987], [-1.681, 5.393, 12.051], [2.679, 6.64, 12.028], [-9.073, 5.564, 12.022], [-4.817, 8.517, 12.04], [1.263, 5.653, 12.044], [-3.271, 7.795, 12.045], [-3.027, 2.714, 12.047], [-4.877, 10.226, 12.053], [-6.139, 5.839, 12.06], [-3.207, 6.087, 12.07], [0.008, 1.281, 12.084], [-7.74, 8.255, 12.082], [-4.623, 5.112, 12.046], [-0.351, 8.056, 12.083], [-7.826, 9.959, 12.074], [-7.466, 3.158, 12.058], [-0.083, 2.996, 12.084], [-5.957, 2.434, 12.067], [-4.565, 3.421, 12.074], [-0.261, 6.361, 12.089], [-7.542, 4.852, 12.073], [-10.599, 6.284, 13.647], [-1.51, 2.011, 13.652], [-4.721, 6.82, 13.661], [1.175, 7.345, 13.668], [-6.322, 9.231, 13.663], [-7.663, 6.554, 13.66], [-9.27, 8.953, 13.663], [-1.779, 7.077, 13.676], [-4.45, 1.725, 13.671], [-3.382, 9.491, 13.668], [-0.173, 4.67, 13.688], [-6.058, 4.131, 13.679], [-9.01, 3.871, 13.689], [-3.093, 4.394, 13.688], [-7.93, 11.624, 13.711], [-6.253, 7.526, 15.242], [2.577, 8.328, 15.251], [-9.194, 7.254, 15.243], [-0.367, 8.054, 15.252], [-0.097, 2.974, 15.248], [-3.31, 7.788, 15.252], [-7.857, 9.928, 15.258], [1.234, 5.645, 15.254], [-4.638, 5.112, 15.256], [-3.037, 2.704, 15.253], [-4.913, 10.199, 15.255], [-7.591, 4.847, 15.258], [-5.982, 2.44, 15.256], [-10.535, 4.584, 15.257], [-1.699, 5.382, 15.262], [-7.662, 6.546, 15.866], [-6.324, 9.219, 15.871], [-9.267, 8.95, 15.871], [-0.17, 4.671, 15.878], [-9.001, 3.874, 15.88], [-7.931, 11.628, 15.884], [1.165, 7.347, 15.874], [-1.779, 7.078, 15.877], [-4.722, 6.81, 15.867], [-10.603, 6.276, 15.865], [-1.507, 1.995, 15.867], [-4.451, 1.727, 15.874], [-3.383, 9.486, 15.874], [-3.112, 4.405, 15.88], [-6.055, 4.14, 15.878], [-9.198, 7.252, 17.466], [-7.86, 9.925, 17.473], [1.234, 5.649, 17.475], [-1.708, 5.381, 17.478], [-10.534, 4.582, 17.481], [2.566, 8.324, 17.476], [-0.37, 8.054, 17.472], [-3.315, 7.788, 17.471], [-6.256, 7.522, 17.47], [-0.103, 2.971, 17.468], [-3.045, 2.704, 17.474], [-5.988, 2.439, 17.475], [-4.919, 10.195, 17.473], [-4.651, 5.114, 17.475], [-7.592, 4.846, 17.472], [-7.693, 6.536, 19.106], [-6.356, 9.211, 19.109], [-9.297, 8.943, 19.107], [-0.203, 4.664, 19.108], [-9.03, 3.861, 19.112], [-7.96, 11.618, 19.112], [1.133, 7.338, 19.113], [-1.809, 7.07, 19.109], [-4.751, 6.804, 19.108], [-10.634, 6.269, 19.11], [-1.541, 1.989, 19.11], [-4.483, 1.722, 19.107], [-3.415, 9.479, 19.108], [-3.147, 4.396, 19.11], [-6.089, 4.129, 19.11], [-7.773, 8.231, 19.107], [-6.436, 10.905, 19.109], [2.658, 6.626, 19.108], [-0.283, 6.358, 19.112], [-9.111, 5.556, 19.109], [-0.017, 1.277, 19.112], [-2.959, 1.009, 19.112], [-1.89, 8.765, 19.108], [-4.832, 8.499, 19.107], [1.321, 3.952, 19.107], [-1.621, 3.684, 19.108], [-4.563, 3.417, 19.11], [-7.506, 3.15, 19.108], [-3.226, 6.09, 19.111], [-6.169, 5.824, 19.106], [-9.199, 7.253, 20.754], [-7.865, 9.923, 20.757], [1.23, 5.643, 20.756], [-1.712, 5.377, 20.759], [-10.537, 4.576, 20.76], [2.567, 8.322, 20.758], [-0.375, 8.054, 20.755], [-3.316, 7.786, 20.754], [-6.259, 7.517, 20.755], [-0.108, 2.972, 20.753], [-3.052, 2.702, 20.755], [-5.993, 2.435, 20.757], [-4.923, 10.191, 20.757], [-4.655, 5.111, 20.759], [-7.596, 4.844, 20.758], [-7.66, 6.541, 22.34], [-6.323, 9.217, 22.34], [-9.265, 8.949, 22.338], [-0.172, 4.669, 22.338], [-8.997, 3.867, 22.34], [-7.927, 11.623, 22.34], [1.165, 7.344, 22.339], [-1.777, 7.076, 22.339], [-4.719, 6.809, 22.34], [-10.602, 6.274, 22.339], [-1.51, 1.994, 22.34], [-4.452, 1.726, 22.339], [-3.382, 9.484, 22.34], [-3.115, 4.402, 22.338], [-6.056, 4.134, 22.34], [-9.199, 7.25, 22.964], [-7.862, 9.925, 22.965], [1.231, 5.644, 22.964], [-1.711, 5.377, 22.964], [-10.536, 4.576, 22.965], [2.568, 8.32, 22.964], [-0.374, 8.051, 22.964], [-3.316, 7.784, 22.965], [-6.258, 7.517, 22.964], [-0.106, 2.971, 22.965], [-3.048, 2.703, 22.964], [-5.99, 2.436, 22.963], [-4.92, 10.192, 22.963], [-4.653, 5.111, 22.964], [-7.595, 4.843, 22.965], [-7.659, 6.542, 24.548], [-6.322, 9.216, 24.551], [-9.263, 8.948, 24.548], [-0.171, 4.668, 24.548], [-8.996, 3.865, 24.552], [-7.927, 11.622, 24.553], [1.166, 7.343, 24.55], [-1.777, 7.075, 24.55], [-4.718, 6.808, 24.549], [-10.6, 6.277, 24.549], [-1.509, 1.995, 24.548], [-4.45, 1.728, 24.548], [-3.379, 9.485, 24.55], [-3.113, 4.401, 24.55], [-6.054, 4.133, 24.551], [-7.749, 8.236, 26.196], [-6.412, 10.909, 26.196], [2.681, 6.631, 26.193], [-0.262, 6.364, 26.194], [-9.086, 5.561, 26.193], [0.006, 1.282, 26.193], [-2.937, 1.014, 26.194], [-1.867, 8.77, 26.196], [-4.808, 8.502, 26.196], [1.344, 3.956, 26.191], [-1.599, 3.688, 26.194], [-4.54, 3.421, 26.196], [-7.482, 3.153, 26.198], [-3.204, 6.096, 26.198], [-6.144, 5.828, 26.196], [-9.166, 7.256, 26.197], [-7.83, 9.929, 26.2], [1.263, 5.651, 26.196], [-1.68, 5.382, 26.196], [-10.504, 4.581, 26.197], [2.6, 8.325, 26.195], [-0.342, 8.058, 26.192], [-3.283, 7.79, 26.197], [-6.225, 7.523, 26.198], [-0.074, 2.976, 26.197], [-3.015, 2.709, 26.197], [-5.958, 2.44, 26.199], [-4.888, 10.196, 26.2], [-4.621, 5.115, 26.196], [-7.561, 4.848, 26.198], [-7.662, 6.538, 27.826], [-6.325, 9.215, 27.835], [-9.267, 8.949, 27.828], [-0.175, 4.667, 27.823], [-9.0, 3.862, 27.829], [-7.931, 11.619, 27.828], [1.161, 7.339, 27.828], [-1.778, 7.073, 27.829], [-4.721, 6.804, 27.832], [-10.606, 6.272, 27.825], [-1.513, 1.994, 27.828], [-4.454, 1.725, 27.826], [-3.385, 9.479, 27.832], [-3.118, 4.4, 27.831], [-6.058, 4.131, 27.831], [-9.196, 7.248, 29.423], [-7.86, 9.922, 29.435], [1.23, 5.64, 29.434], [-1.708, 5.373, 29.436], [-10.536, 4.571, 29.428], [2.57, 8.314, 29.43], [-0.373, 8.048, 29.428], [-3.314, 7.78, 29.432], [-6.254, 7.514, 29.434], [-0.108, 2.966, 29.424], [-3.05, 2.699, 29.432], [-5.989, 2.432, 29.437], [-4.916, 10.19, 29.436], [-4.65, 5.107, 29.436], [-7.591, 4.84, 29.43]]}}, {"contact_face": "(0001)", "contact_strains_percent": [4.8, -2.2], "area_angstrom2": 96.6, "formula": "Al24B168In25P55W85", "electron_barrier_eV": 1.17, "hole_barrier_eV": 1.06, "interface_energy_J_per_m2": 1.77, "rough_electron_barriers_at_the_semiconductors_upper_and_lower_faces_from_the_field_in_its_middle_eV": [1.28, 1.06], "k_mesh": [4, 4, 1], "largest_force_eV_per_angstrom": 0.065, "relaxation_settled": true, "thickest_mixed_layer_angstrom": 0.0, "contact_atoms": 253, "contact_atoms_over_3.6_angstrom_from_the_semiconductors": 209, "structure_from_the_learned_potential": {"lattice_angstrom": [[4.012, 8.024, 0.0], [-8.024, 8.024, 0.0], [3.868, 2.171, 49.981]], "species": ["W", "W", "W", "W", "W", "W", "W", "W", "W", "W", "W", "W", "B", "B", "B", "B", "B", "B", "B", "B", "B", "B", "B", "B", "B", "B", "B", "B", "B", "B", "B", "B", "B", "B", "B", "B", "W", "W", "W", "W", "W", "W", "In", "P", "P", "P", "P", "P", "P", "In", "In", "In", "In", "In", "In", "P", "P", "P", "P", "P", "P", "Al", "Al", "Al", "Al", "Al", "Al", "P", "P", "P", "P", "P", "P", "In", "In", "In", "In", "In", "In", "P", "P", "P", "P", "P", "P", "Al", "Al", "Al", "Al", "Al", "Al", "P", "P", "P", "P", "P", "P", "In", "In", "In", "In", "In", "In", "P", "P", "P", "P", "P", "P", "Al", "Al", "Al", "Al", "Al", "Al", "P", "P", "P", "P", "P", "P", "In", "In", "In", "In", "In", "In", "P", "P", "P", "P", "P", "P", "Al", "Al", "Al", "Al", "Al", "Al", "P", "P", "P", "P", "P", "P", "P", "W", "W", "W", "W", "W", "W", "W", "B", "B", "B", "B", "B", "B", "B", "B", "B", "B", "B", "B", "B", "B", "B", "B", "B", "B", "B", "B", "B", "B", "B", "B", "W", "W", "W", "W", "W", "W", "W", "W", "W", "W", "W", "W", "B", "B", "B", "B", "B", "B", "B", "B", "B", "B", "B", "B", "B", "B", "B", "B", "B", "B", "B", "B", "B", "B", "B", "B", "W", "W", "W", "W", "W", "W", "W", "W", "W", "W", "W", "W", "B", "B", "B", "B", "B", "B", "B", "B", "B", "B", "B", "B", "B", "B", "B", "B", "B", "B", "B", "B", "B", "B", "B", "B", "W", "W", "W", "W", "W", "W", "W", "W", "W", "W", "W", "W", "B", "B", "B", "B", "B", "B", "B", "B", "B", "B", "B", "B", "B", "B", "B", "B", "B", "B", "B", "B", "B", "B", "B", "B", "W", "W", "W", "W", "W", "W", "W", "W", "W", "W", "W", "W", "B", "B", "B", "B", "B", "B", "B", "B", "B", "B", "B", "B", "B", "B", "B", "B", "B", "B", "B", "B", "B", "B", "B", "B", "W", "W", "W", "W", "W", "W", "W", "W", "W", "W", "W", "W", "B", "B", "B", "B", "B", "B", "B", "B", "B", "B", "B", "B", "B", "B", "B", "B", "B", "B", "B", "B", "B", "B", "B", "B"], "cartesian_positions_angstrom": [[-1.144, 4.79, -16.219], [1.88, 4.795, -16.214], [0.196, 7.52, -16.198], [3.232, 7.496, -16.195], [-2.812, 7.475, -16.187], [-4.478, 10.156, -16.185], [0.53, 2.134, -16.189], [-4.146, 4.782, -16.187], [-1.466, 10.151, -16.18], [-3.131, 12.805, -16.185], [-5.806, 7.459, -16.179], [1.542, 10.149, -16.178], [0.298, 5.733, -14.753], [1.769, 6.628, -14.679], [-4.693, 13.72, -14.675], [-5.902, 9.266, -14.633], [-1.295, 6.622, -14.625], [-2.711, 5.701, -14.616], [-2.917, 9.252, -14.604], [-2.594, 3.847, -14.602], [-4.38, 8.38, -14.588], [-7.339, 8.383, -14.589], [0.415, 3.866, -14.594], [-5.703, 5.685, -14.569], [-6.077, 11.008, -14.562], [-1.046, 2.988, -14.565], [-1.391, 8.383, -14.558], [-1.602, 11.872, -14.556], [-4.604, 11.88, -14.561], [1.654, 8.436, -14.556], [-0.057, 10.996, -14.544], [-3.182, 14.611, -14.544], [-3.073, 10.987, -14.523], [-4.241, 6.59, -14.519], [0.087, 9.266, -14.514], [-0.855, 1.247, -14.511], [-1.125, 4.826, -13.227], [1.816, 4.867, -13.215], [3.267, 7.455, -13.142], [0.196, 7.433, -13.13], [-4.126, 4.709, -13.122], [-3.191, 12.778, -13.096], [-4.179, 7.68, -12.312], [-6.652, 7.926, -11.487], [-1.723, 7.966, -11.465], [-2.378, 4.088, -11.38], [-1.674, 12.131, -11.346], [-5.085, 12.044, -11.348], [1.774, 8.005, -11.317], [-6.026, 9.972, -10.025], [-1.911, 10.003, -9.924], [2.066, 5.96, -9.834], [1.925, 10.066, -9.846], [-1.981, 6.073, -9.796], [-2.101, 14.11, -9.779], [-3.999, 9.983, -8.399], [0.012, 2.06, -8.375], [-4.03, 6.073, -8.284], [0.034, 5.972, -8.278], [-0.018, 10.041, -8.227], [-4.035, 14.043, -8.179], [-4.025, 11.98, -7.014], [0.016, 0.053, -7.002], [-3.99, 8.052, -6.994], [-4.031, 4.05, -6.988], [0.024, 8.006, -6.99], [-0.004, 3.997, -6.982], [-2.025, 12.029, -5.697], [-6.002, 8.042, -5.699], [2.005, 3.993, -5.694], [2.027, 8.034, -5.695], [-2.016, 4.013, -5.696], [-1.986, 8.02, -5.694], [-2.006, 10.03, -4.14], [-6.018, 6.018, -4.14], [-6.018, 10.03, -4.14], [2.006, 6.018, -4.14], [2.006, 10.03, -4.14], [-2.006, 6.018, -4.14], [0.0, 10.03, -2.588], [-4.012, 6.018, -2.588], [-4.012, 10.03, -2.588], [-4.012, 14.041, -2.588], [0.0, 2.006, -2.588], [0.0, 6.018, -2.588], [0.0, 12.035, -1.294], [-4.012, 8.024, -1.294], [-4.012, 12.035, -1.294], [0.0, 0.0, -1.294], [0.0, 4.012, -1.294], [0.0, 8.024, -1.294], [-2.006, 12.035, 0.0], [-6.018, 8.024, 0.0], [2.006, 4.012, 0.0], [2.006, 8.024, 0.0], [-2.006, 4.012, 0.0], [-2.006, 8.024, 0.0], [-2.006, 10.03, 1.552], [-6.018, 6.018, 1.552], [-6.018, 10.03, 1.552], [2.006, 6.018, 1.552], [2.006, 10.03, 1.552], [-2.006, 6.018, 1.552], [0.0, 10.03, 3.104], [-4.012, 6.018, 3.104], [-4.012, 10.03, 3.104], [-4.012, 14.041, 3.104], [0.0, 2.006, 3.104], [0.0, 6.018, 3.104], [0.0, 12.035, 4.398], [-4.012, 8.024, 4.398], [-4.012, 12.035, 4.398], [0.0, 0.0, 4.398], [0.0, 4.012, 4.398], [0.0, 8.024, 4.398], [-2.011, 11.975, 5.721], [-6.012, 7.959, 5.658], [2.008, 4.032, 5.639], [1.997, 8.047, 5.674], [-1.997, 4.03, 5.724], [-2.007, 8.081, 5.734], [-5.976, 10.018, 7.095], [1.957, 6.029, 7.193], [-6.021, 5.97, 7.246], [1.878, 10.03, 7.286], [-2.005, 6.073, 7.28], [-1.931, 10.037, 7.426], [0.063, 1.88, 8.595], [-4.074, 13.97, 8.739], [-4.026, 5.968, 8.832], [-4.144, 9.997, 8.815], [0.043, 5.956, 8.828], [0.044, 9.882, 8.982], [-0.05, 3.819, 9.896], [-7.982, 7.986, 9.941], [-4.184, 7.963, 10.078], [0.051, 11.938, 10.099], [-4.15, 12.023, 10.122], [0.84, 6.779, 10.942], [-2.104, 11.717, 11.288], [-6.178, 7.127, 11.316], [1.768, 4.213, 11.353], [-1.88, 4.109, 11.343], [2.423, 8.463, 11.496], [-2.73, 8.446, 11.81], [-0.732, 7.678, 12.477], [-1.405, 2.454, 13.036], [-3.332, 10.506, 13.047], [-2.158, 13.347, 13.056], [-0.192, 5.196, 13.062], [-7.755, 7.957, 13.084], [-6.478, 10.584, 13.127], [-4.787, 7.98, 13.135], [-0.381, 8.712, 14.296], [-3.052, 3.37, 14.44], [-3.745, 14.132, 14.447], [1.071, 9.628, 14.449], [-4.628, 6.086, 14.459], [-0.517, 12.354, 14.457], [1.33, 6.126, 14.461], [-5.0, 11.5, 14.471], [1.465, 4.377, 14.493], [-1.955, 11.455, 14.508], [-3.564, 12.383, 14.511], [2.765, 7.001, 14.513], [-1.847, 9.682, 14.512], [-1.746, 6.066, 14.514], [-1.637, 4.319, 14.513], [-0.247, 6.945, 14.515], [2.607, 8.736, 14.532], [-3.207, 7.022, 14.536], [-0.023, 3.426, 14.566], [-3.293, 8.783, 14.601], [-4.885, 9.701, 14.606], [0.082, 1.634, 14.623], [-6.347, 8.784, 14.632], [-6.239, 7.002, 14.663], [1.186, 7.87, 16.09], [-5.13, 13.233, 16.097], [-1.768, 7.874, 16.101], [-0.454, 10.565, 16.106], [-3.149, 5.199, 16.111], [-0.134, 5.186, 16.112], [-1.498, 2.519, 16.114], [-2.117, 13.229, 16.122], [-3.439, 10.574, 16.128], [-6.476, 10.573, 16.129], [-7.825, 7.87, 16.139], [-4.782, 7.881, 16.152], [1.069, 9.644, 17.67], [2.744, 6.979, 17.675], [-3.59, 12.33, 17.677], [-1.927, 9.65, 17.675], [-0.263, 6.954, 17.674], [1.41, 4.3, 17.676], [-4.93, 9.66, 17.686], [-3.266, 6.971, 17.681], [-1.603, 4.29, 17.674], [0.076, 1.626, 17.683], [-6.271, 6.973, 17.69], [-0.601, 12.313, 17.666], [1.203, 7.868, 18.317], [-5.144, 13.224, 18.325], [-3.468, 10.553, 18.35], [-1.8, 7.869, 18.322], [-0.133, 5.189, 18.341], [-6.481, 10.549, 18.346], [-4.808, 7.878, 18.362], [-3.142, 5.194, 18.327], [-1.47, 2.518, 18.34], [-7.819, 7.874, 18.354], [-2.135, 13.226, 18.35], [-0.465, 10.546, 18.324], [1.075, 9.643, 19.898], [2.746, 6.97, 19.901], [-3.603, 12.322, 19.906], [-1.931, 9.644, 19.901], [-0.261, 6.966, 19.896], [1.411, 4.296, 19.902], [-4.939, 9.649, 19.912], [-3.268, 6.968, 19.905], [-1.601, 4.292, 19.901], [0.073, 1.622, 19.908], [-6.277, 6.97, 19.914], [-0.596, 12.318, 19.902], [-0.375, 8.753, 21.476], [1.295, 6.08, 21.478], [-5.056, 11.431, 21.483], [-3.382, 8.754, 21.48], [-1.712, 6.078, 21.478], [-0.042, 3.406, 21.48], [-6.394, 8.756, 21.484], [-4.72, 6.078, 21.481], [-3.051, 3.403, 21.477], [2.631, 8.754, 21.478], [-3.72, 14.104, 21.482], [-2.046, 11.429, 21.479], [1.175, 7.857, 21.477], [-5.176, 13.209, 21.481], [-3.502, 10.534, 21.484], [-1.831, 7.857, 21.479], [-0.162, 5.183, 21.479], [-6.513, 10.535, 21.485], [-4.839, 7.858, 21.486], [-3.17, 5.182, 21.48], [-1.5, 2.508, 21.48], [-7.851, 7.859, 21.484], [-2.166, 13.207, 21.484], [-0.495, 10.531, 21.478], [1.073, 9.645, 23.059], [2.744, 6.971, 23.06], [-3.607, 12.321, 23.061], [-1.934, 9.645, 23.06], [-0.264, 6.971, 23.059], [1.407, 4.298, 23.06], [-4.943, 9.646, 23.062], [-3.271, 6.97, 23.06], [-1.602, 4.296, 23.059], [0.07, 1.622, 23.061], [-6.281, 6.971, 23.061], [-0.597, 12.319, 23.06], [1.202, 7.871, 24.626], [-5.149, 13.221, 24.626], [-3.477, 10.546, 24.627], [-1.806, 7.872, 24.626], [-0.135, 5.197, 24.626], [-6.486, 10.546, 24.626], [-4.814, 7.872, 24.626], [-3.143, 5.197, 24.627], [-1.472, 2.522, 24.626], [-7.824, 7.872, 24.626], [-2.14, 13.221, 24.627], [-0.468, 10.546, 24.627], [1.073, 9.645, 25.28], [2.744, 6.97, 25.28], [-3.607, 12.32, 25.281], [-1.935, 9.645, 25.28], [-0.264, 6.97, 25.28], [1.407, 4.296, 25.28], [-4.944, 9.645, 25.281], [-3.272, 6.97, 25.28], [-1.602, 4.296, 25.28], [0.07, 1.622, 25.28], [-6.281, 6.971, 25.281], [-0.598, 12.319, 25.28], [1.205, 7.874, 26.846], [-5.146, 13.222, 26.846], [-3.474, 10.548, 26.847], [-1.803, 7.874, 26.847], [-0.132, 5.198, 26.847], [-6.483, 10.549, 26.846], [-4.811, 7.874, 26.846], [-3.14, 5.198, 26.848], [-1.47, 2.525, 26.847], [-7.821, 7.874, 26.845], [-2.137, 13.222, 26.847], [-0.466, 10.548, 26.848], [1.101, 9.664, 28.428], [2.772, 6.988, 28.421], [-3.578, 12.337, 28.426], [-1.906, 9.663, 28.429], [-0.236, 6.987, 28.425], [1.436, 4.314, 28.426], [-4.914, 9.664, 28.425], [-3.243, 6.988, 28.425], [-1.573, 4.313, 28.429], [0.098, 1.641, 28.424], [-6.252, 6.988, 28.422], [-0.569, 12.337, 28.429], [-0.356, 8.767, 28.428], [1.316, 6.09, 28.426], [-5.034, 11.44, 28.427], [-3.362, 8.766, 28.426], [-1.692, 6.09, 28.429], [-0.021, 3.417, 28.428], [-6.371, 8.767, 28.424], [-4.7, 6.09, 28.427], [-3.03, 3.417, 28.431], [2.653, 8.767, 28.425], [-3.698, 14.115, 28.425], [-2.025, 11.44, 28.429], [1.199, 7.875, 29.999], [-5.151, 13.227, 30.0], [-3.476, 10.552, 30.006], [-1.806, 7.874, 30.006], [-0.135, 5.202, 30.007], [-6.486, 10.554, 30.003], [-4.813, 7.877, 29.999], [-3.143, 5.204, 30.008], [-1.473, 2.529, 30.007], [-7.825, 7.879, 29.994], [-2.141, 13.228, 30.002], [-0.47, 10.552, 30.012], [1.069, 9.644, 31.579], [2.736, 6.975, 31.549], [-3.613, 12.327, 31.575], [-1.939, 9.641, 31.582], [-0.272, 6.968, 31.562], [1.404, 4.301, 31.579], [-4.944, 9.646, 31.562], [-3.277, 6.972, 31.565], [-1.605, 4.302, 31.582], [0.067, 1.626, 31.561], [-6.287, 6.981, 31.552], [-0.603, 12.329, 31.58], [1.19, 7.859, 32.224], [-5.158, 13.229, 32.227], [-3.478, 10.547, 32.227], [-1.809, 7.856, 32.235], [-0.14, 5.202, 32.239], [-6.482, 10.549, 32.229], [-4.814, 7.872, 32.224], [-3.145, 5.205, 32.234], [-1.474, 2.529, 32.228], [-7.835, 7.872, 32.214], [-2.147, 13.234, 32.224], [-0.473, 10.551, 32.23]]}, "structure_relaxed_in_r2scan": {"lattice_angstrom": [[4.012, 8.024, 0.0], [-8.024, 8.024, 0.0], [3.873, 2.177, 49.947]], "species": ["W", "W", "W", "W", "W", "W", "W", "W", "W", "W", "W", "W", "B", "B", "B", "B", "B", "B", "B", "B", "B", "B", "B", "B", "B", "B", "B", "B", "B", "B", "B", "B", "B", "B", "B", "B", "W", "W", "W", "W", "W", "W", "In", "P", "P", "P", "P", "P", "P", "In", "In", "In", "In", "In", "In", "P", "P", "P", "P", "P", "P", "Al", "Al", "Al", "Al", "Al", "Al", "P", "P", "P", "P", "P", "P", "In", "In", "In", "In", "In", "In", "P", "P", "P", "P", "P", "P", "Al", "Al", "Al", "Al", "Al", "Al", "P", "P", "P", "P", "P", "P", "In", "In", "In", "In", "In", "In", "P", "P", "P", "P", "P", "P", "Al", "Al", "Al", "Al", "Al", "Al", "P", "P", "P", "P", "P", "P", "In", "In", "In", "In", "In", "In", "P", "P", "P", "P", "P", "P", "Al", "Al", "Al", "Al", "Al", "Al", "P", "P", "P", "P", "P", "P", "P", "W", "W", "W", "W", "W", "W", "W", "B", "B", "B", "B", "B", "B", "B", "B", "B", "B", "B", "B", "B", "B", "B", "B", "B", "B", "B", "B", "B", "B", "B", "B", "W", "W", "W", "W", "W", "W", "W", "W", "W", "W", "W", "W", "B", "B", "B", "B", "B", "B", "B", "B", "B", "B", "B", "B", "B", "B", "B", "B", "B", "B", "B", "B", "B", "B", "B", "B", "W", "W", "W", "W", "W", "W", "W", "W", "W", "W", "W", "W", "B", "B", "B", "B", "B", "B", "B", "B", "B", "B", "B", "B", "B", "B", "B", "B", "B", "B", "B", "B", "B", "B", "B", "B", "W", "W", "W", "W", "W", "W", "W", "W", "W", "W", "W", "W", "B", "B", "B", "B", "B", "B", "B", "B", "B", "B", "B", "B", "B", "B", "B", "B", "B", "B", "B", "B", "B", "B", "B", "B", "W", "W", "W", "W", "W", "W", "W", "W", "W", "W", "W", "W", "B", "B", "B", "B", "B", "B", "B", "B", "B", "B", "B", "B", "B", "B", "B", "B", "B", "B", "B", "B", "B", "B", "B", "B", "W", "W", "W", "W", "W", "W", "W", "W", "W", "W", "W", "W", "B", "B", "B", "B", "B", "B", "B", "B", "B", "B", "B", "B", "B", "B", "B", "B", "B", "B", "B", "B", "B", "B", "B", "B"], "cartesian_positions_angstrom": [[-1.138, 4.761, -16.226], [1.879, 4.805, -16.215], [0.184, 7.535, -16.205], [3.23, 7.487, -16.191], [-2.805, 7.469, -16.155], [-4.481, 10.174, -16.158], [0.52, 2.162, -16.162], [-4.142, 4.754, -16.184], [-1.442, 10.165, -16.165], [-3.124, 12.792, -16.182], [-5.8, 7.443, -16.15], [1.534, 10.161, -16.154], [0.296, 5.714, -14.754], [1.763, 6.626, -14.725], [-4.698, 13.718, -14.662], [-5.911, 9.259, -14.659], [-1.302, 6.626, -14.617], [-2.714, 5.706, -14.594], [-2.919, 9.254, -14.642], [-2.597, 3.863, -14.596], [-4.377, 8.381, -14.596], [-7.344, 8.38, -14.59], [0.414, 3.842, -14.513], [-5.71, 5.695, -14.568], [-6.069, 11.014, -14.559], [-1.048, 2.999, -14.574], [-1.381, 8.386, -14.567], [-1.603, 11.883, -14.569], [-4.599, 11.871, -14.549], [1.642, 8.436, -14.562], [-0.054, 11.007, -14.571], [-3.189, 14.617, -14.542], [-3.07, 11.001, -14.548], [-4.252, 6.596, -14.51], [0.079, 9.281, -14.518], [-0.871, 1.248, -14.544], [-1.146, 4.834, -13.243], [1.84, 4.876, -13.226], [3.23, 7.476, -13.169], [0.228, 7.409, -13.156], [-4.145, 4.714, -13.146], [-3.169, 12.771, -13.117], [-4.195, 7.792, -12.344], [-6.62, 7.942, -11.479], [-1.758, 7.956, -11.499], [-2.377, 4.093, -11.366], [-1.68, 12.144, -11.324], [-5.099, 12.052, -11.331], [1.768, 7.988, -11.296], [-6.027, 9.978, -9.999], [-1.912, 9.989, -9.925], [2.049, 5.945, -9.816], [1.945, 10.069, -9.852], [-1.984, 6.079, -9.797], [-2.095, 14.133, -9.753], [-3.993, 9.979, -8.396], [0.01, 2.053, -8.37], [-4.027, 6.059, -8.279], [0.026, 5.972, -8.279], [-0.009, 10.029, -8.245], [-4.038, 14.035, -8.178], [-4.023, 11.972, -7.008], [0.015, 0.047, -6.997], [-3.99, 8.049, -6.992], [-4.032, 4.029, -6.988], [0.023, 8.008, -6.987], [-0.009, 3.991, -6.981], [-2.025, 12.028, -5.698], [-6.003, 8.04, -5.7], [2.002, 3.994, -5.696], [2.025, 8.032, -5.694], [-2.019, 4.012, -5.696], [-1.988, 8.019, -5.694], [-2.006, 10.03, -4.14], [-6.018, 6.018, -4.14], [-6.018, 10.03, -4.14], [2.006, 6.018, -4.14], [2.006, 10.03, -4.14], [-2.006, 6.018, -4.14], [0.0, 10.03, -2.588], [-4.012, 6.018, -2.588], [-4.012, 10.03, -2.588], [-4.012, 14.041, -2.588], [0.0, 2.006, -2.588], [0.0, 6.018, -2.588], [0.0, 12.035, -1.294], [-4.012, 8.024, -1.294], [-4.012, 12.035, -1.294], [0.0, 0.0, -1.294], [0.0, 4.012, -1.294], [0.0, 8.024, -1.294], [-2.006, 12.035, 0.0], [-6.018, 8.024, 0.0], [2.006, 4.012, 0.0], [2.006, 8.024, 0.0], [-2.006, 4.012, 0.0], [-2.006, 8.024, 0.0], [-2.006, 10.03, 1.552], [-6.018, 6.018, 1.552], [-6.018, 10.03, 1.552], [2.006, 6.018, 1.552], [2.006, 10.03, 1.552], [-2.006, 6.018, 1.552], [0.0, 10.03, 3.104], [-4.012, 6.018, 3.104], [-4.012, 10.03, 3.104], [-4.012, 14.041, 3.104], [0.0, 2.006, 3.104], [0.0, 6.018, 3.104], [0.0, 12.035, 4.398], [-4.012, 8.024, 4.398], [-4.012, 12.035, 4.398], [0.0, 0.0, 4.398], [0.0, 4.012, 4.398], [0.0, 8.024, 4.398], [-2.01, 11.976, 5.722], [-6.01, 7.966, 5.662], [2.008, 4.033, 5.647], [1.995, 8.044, 5.678], [-1.996, 4.031, 5.73], [-2.006, 8.07, 5.736], [-5.971, 10.018, 7.104], [1.959, 6.028, 7.2], [-6.005, 5.972, 7.237], [1.874, 10.025, 7.283], [-1.999, 6.068, 7.29], [-1.926, 10.028, 7.418], [0.056, 1.885, 8.601], [-4.061, 13.992, 8.733], [-4.021, 5.959, 8.844], [-4.131, 9.982, 8.821], [0.048, 5.951, 8.86], [0.042, 9.85, 8.99], [-0.043, 3.81, 9.904], [-7.983, 8.001, 9.947], [-4.177, 7.953, 10.09], [0.049, 11.915, 10.079], [-4.174, 12.03, 10.067], [0.814, 6.846, 10.951], [-2.13, 11.742, 11.281], [-6.192, 7.164, 11.341], [1.78, 4.201, 11.361], [-1.877, 4.126, 11.362], [2.435, 8.482, 11.505], [-2.756, 8.435, 11.85], [-0.715, 7.715, 12.504], [-1.414, 2.467, 13.052], [-3.33, 10.526, 13.091], [-2.171, 13.327, 13.091], [-0.198, 5.194, 13.105], [-7.765, 7.981, 13.13], [-6.482, 10.59, 13.142], [-4.805, 8.0, 13.179], [-0.367, 8.718, 14.317], [-3.053, 3.386, 14.473], [-3.741, 14.138, 14.459], [1.089, 9.643, 14.486], [-4.628, 6.093, 14.439], [-0.538, 12.368, 14.475], [1.335, 6.112, 14.483], [-5.011, 11.508, 14.498], [1.467, 4.367, 14.499], [-1.96, 11.458, 14.514], [-3.565, 12.393, 14.53], [2.768, 7.004, 14.532], [-1.849, 9.694, 14.542], [-1.735, 6.07, 14.548], [-1.645, 4.33, 14.531], [-0.236, 6.946, 14.532], [2.613, 8.738, 14.556], [-3.228, 7.036, 14.559], [-0.012, 3.434, 14.575], [-3.292, 8.802, 14.616], [-4.905, 9.715, 14.619], [0.087, 1.636, 14.648], [-6.351, 8.784, 14.666], [-6.242, 7.005, 14.67], [1.197, 7.864, 16.084], [-5.128, 13.233, 16.08], [-1.783, 7.872, 16.084], [-0.46, 10.586, 16.114], [-3.182, 5.217, 16.085], [-0.127, 5.18, 16.125], [-1.49, 2.526, 16.126], [-2.107, 13.221, 16.128], [-3.432, 10.579, 16.135], [-6.483, 10.553, 16.142], [-7.841, 7.865, 16.165], [-4.78, 7.876, 16.176], [1.066, 9.647, 17.685], [2.74, 6.977, 17.684], [-3.598, 12.331, 17.681], [-1.927, 9.646, 17.681], [-0.26, 6.96, 17.678], [1.397, 4.301, 17.693], [-4.932, 9.651, 17.696], [-3.267, 6.971, 17.681], [-1.596, 4.294, 17.682], [0.074, 1.621, 17.694], [-6.275, 6.978, 17.701], [-0.597, 12.313, 17.671], [1.205, 7.873, 18.314], [-5.146, 13.226, 18.327], [-3.472, 10.549, 18.348], [-1.795, 7.872, 18.317], [-0.131, 5.195, 18.338], [-6.485, 10.548, 18.356], [-4.804, 7.875, 18.368], [-3.14, 5.196, 18.322], [-1.471, 2.52, 18.34], [-7.824, 7.867, 18.363], [-2.134, 13.227, 18.341], [-0.464, 10.547, 18.317], [1.071, 9.639, 19.903], [2.737, 6.962, 19.91], [-3.613, 12.319, 19.908], [-1.935, 9.636, 19.903], [-0.262, 6.966, 19.899], [1.406, 4.294, 19.906], [-4.944, 9.646, 19.923], [-3.27, 6.966, 19.905], [-1.607, 4.298, 19.905], [0.062, 1.624, 19.922], [-6.279, 6.964, 19.921], [-0.597, 12.316, 19.911], [-0.386, 8.751, 21.473], [1.286, 6.08, 21.484], [-5.064, 11.427, 21.478], [-3.39, 8.751, 21.479], [-1.721, 6.075, 21.477], [-0.052, 3.402, 21.482], [-6.402, 8.753, 21.48], [-4.726, 6.074, 21.478], [-3.06, 3.401, 21.474], [2.622, 8.751, 21.482], [-3.729, 14.102, 21.478], [-2.054, 11.425, 21.478], [1.17, 7.857, 21.476], [-5.181, 13.206, 21.48], [-3.507, 10.531, 21.482], [-1.836, 7.854, 21.473], [-0.165, 5.181, 21.479], [-6.519, 10.531, 21.487], [-4.844, 7.857, 21.487], [-3.175, 5.182, 21.478], [-1.507, 2.507, 21.479], [-7.858, 7.856, 21.48], [-2.172, 13.203, 21.478], [-0.501, 10.531, 21.47], [1.062, 9.65, 23.055], [2.742, 6.97, 23.053], [-3.612, 12.322, 23.056], [-1.938, 9.644, 23.056], [-0.27, 6.976, 23.054], [1.403, 4.297, 23.054], [-4.948, 9.648, 23.061], [-3.276, 6.974, 23.052], [-1.607, 4.298, 23.054], [0.065, 1.62, 23.056], [-6.285, 6.974, 23.054], [-0.601, 12.317, 23.054], [1.208, 7.874, 24.614], [-5.144, 13.223, 24.613], [-3.472, 10.549, 24.618], [-1.802, 7.875, 24.616], [-0.13, 5.2, 24.614], [-6.482, 10.55, 24.615], [-4.81, 7.875, 24.617], [-3.137, 5.198, 24.616], [-1.465, 2.525, 24.615], [-7.819, 7.875, 24.613], [-2.135, 13.224, 24.614], [-0.463, 10.548, 24.617], [1.073, 9.648, 25.274], [2.741, 6.976, 25.274], [-3.609, 12.326, 25.276], [-1.937, 9.649, 25.277], [-0.266, 6.974, 25.274], [1.405, 4.303, 25.274], [-4.946, 9.65, 25.274], [-3.274, 6.974, 25.276], [-1.603, 4.3, 25.275], [0.068, 1.625, 25.272], [-6.283, 6.976, 25.273], [-0.599, 12.326, 25.277], [1.211, 7.882, 26.836], [-5.139, 13.228, 26.835], [-3.469, 10.556, 26.84], [-1.799, 7.882, 26.84], [-0.13, 5.208, 26.835], [-6.481, 10.555, 26.84], [-4.801, 7.875, 26.838], [-3.134, 5.206, 26.834], [-1.468, 2.531, 26.838], [-7.816, 7.878, 26.836], [-2.133, 13.23, 26.834], [-0.464, 10.553, 26.838], [1.107, 9.67, 28.418], [2.779, 6.991, 28.408], [-3.57, 12.342, 28.413], [-1.9, 9.668, 28.423], [-0.227, 6.99, 28.411], [1.443, 4.319, 28.406], [-4.909, 9.669, 28.408], [-3.236, 6.992, 28.413], [-1.567, 4.32, 28.413], [0.104, 1.645, 28.407], [-6.246, 6.995, 28.406], [-0.563, 12.342, 28.416], [-0.344, 8.769, 28.414], [1.328, 6.094, 28.413], [-5.025, 11.446, 28.405], [-3.352, 8.771, 28.411], [-1.68, 6.096, 28.416], [-0.01, 3.423, 28.413], [-6.362, 8.773, 28.406], [-4.689, 6.097, 28.415], [-3.019, 3.422, 28.413], [2.665, 8.77, 28.412], [-3.687, 14.121, 28.41], [-2.015, 11.446, 28.411], [1.204, 7.886, 29.975], [-5.14, 13.219, 29.973], [-3.47, 10.555, 29.987], [-1.798, 7.874, 29.983], [-0.125, 5.203, 29.98], [-6.48, 10.559, 29.98], [-4.805, 7.88, 29.975], [-3.138, 5.2, 29.986], [-1.472, 2.537, 29.982], [-7.816, 7.884, 29.966], [-2.129, 13.224, 29.977], [-0.466, 10.556, 29.992], [1.067, 9.647, 31.57], [2.749, 6.977, 31.532], [-3.605, 12.322, 31.565], [-1.936, 9.646, 31.574], [-0.263, 6.971, 31.55], [1.407, 4.3, 31.561], [-4.939, 9.654, 31.547], [-3.278, 6.975, 31.551], [-1.604, 4.302, 31.565], [0.067, 1.634, 31.54], [-6.282, 6.984, 31.535], [-0.597, 12.325, 31.567], [1.201, 7.858, 32.206], [-5.139, 13.224, 32.205], [-3.472, 10.544, 32.201], [-1.803, 7.862, 32.214], [-0.137, 5.198, 32.21], [-6.481, 10.547, 32.205], [-4.812, 7.882, 32.204], [-3.145, 5.208, 32.21], [-1.469, 2.526, 32.202], [-7.829, 7.876, 32.187], [-2.144, 13.23, 32.203], [-0.468, 10.544, 32.21]]}}], "notes_on_the_results": {"notes": ["in cell 2 the two interfaces together are rich in the semiconductor's anions, as the search could choose among a face's endings and add atoms; a real contact with fewer to draw on could have another barrier", "the search could add or remove atoms at the chemical potentials given, as if from a reservoir, and the interface energy includes what that gained; had the two crystals been their only source, with pure elements left over or the alloy's proportions shifted, the same cells would give 2.23 J/m², or less if those elements reacted in turn", "along (001) this ordered alloy is a stack of pure planes, and the search tried only three of each face's four endings, so which parent compound's layer meets the contact, and a surplus of up to a plane, may come from that limit or from only a slight preference"]}, "run_times": ["structure search with the learned potential PET-MAD, 2 runs (357 to 405 atoms): 2,369 to 2,792 s each on 16 vCPUs (AMD EPYC).", "r²SCAN relaxation in our DFT code, 2 runs (357 to 405 atoms): 342 to 565 s each on 60 vCPUs (Intel Xeon).", "r²SCAN single point in our DFT code (405 atoms): 868 s on 60 vCPUs (AMD EPYC).", "r²SCAN single point in our DFT code (357 atoms): 550 s on 60 vCPUs (AMD EPYC)."]}